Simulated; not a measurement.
{"formula": "Sr2CoInO5", "space_group": "Cmc2_1", "property": "lattice thermal conductivity", "of": {"temperature_K": 600}, "method": {"name": "the phonons' Boltzmann equation with three-phonon, four-phonon and isotope scattering but none by spins, and wave-like tunnelling between branches, on forces from r²SCAN+U", "program": "The DFT code, phono3py 4.13 and FourPhonon 1.3, with our own scripts for the force constants", "known_error": "In our test of r²SCAN near 300 K on 7 crystals with such strongly damped phonons, it was typically a factor of 1.4 from the measured value, and mostly too low. None of those was a metal or a magnet, or held hydrogen."}, "notes": ["The crystal is taken as perfectly ordered, and any mixing of its elements on one kind of site, as in a solid solution, would usually lower the conductivity, and greatly if their masses differ widely.", "The conductivity is a mean over directions, for the perfect lattice as it is at 0 K, whether or not that survives to this temperature.", "The force constants were fitted to the forces in 40 randomly displaced supercells, with Born charges found by perturbation theory with PBEsol+U, on the crystal as relaxed in that, with a U of 3.32 eV on Co.", "The strongest bonds set the cubic forces' share, which says little of a loosely held atom.", "The carriers' medians are weighted by the heat that each mode carries, and that of the free path needn't be the product of the other two. These medians follow whichever modes still carry the heat, so more scattering can raise them.", "Branches are counted from the lowest at each wavevector.", "The phonons' mesh has 390 wavevectors, and a listed mode's share of the heat is that of all its equivalent wavevectors together. The modes nearest Γ also stand for the longer waves that the mesh misses, so their shares, and those of the lowest frequencies, depend on the mesh. The four-phonon rates are sampled at random, so the lifetime and share of a mode that is scattered mostly that way can be far off.", "Tunnelling between branches is in the conductivity, and is left out of the shares of the heat and of the medians.", "An element's sites are numbered in the order in which the structure lists them.", "The heat capacity and the diffusivity too are the vibrations' alone.", "Wavevectors q are in the reciprocal axes of the conventional cell.", "The remaining notes are on the crystal's structure and ground state.", "In our tests on oxides, the gap in r²SCAN with a U missed measured ones by 0.5 eV on average, and was about as often too wide as too narrow.", "r²SCAN+U can choose the wrong magnetic order, or give one to a crystal that really has none."], "caution": "Some of these results are doubtful; see the notes after them.", "values": {"conductivity_W_per_m_K": 1.7, "conductivity_by_axis_W_per_m_K": {"a": 2.4, "b": 1.4, "c": 1.4}, "isotopically_pure_conductivity_W_per_m_K": 1.7, "conductivity_in_100_nm_grains_W_per_m_K": 1.6, "conductivity_by_axis_within_one_100_nm_grain_W_per_m_K": {"a": 2.2, "b": 1.3, "c": 1.2}, "frequency_below_which_heat_is_carried_in_100_nm_grains_cm-1": {"50%": 83, "90%": 306}, "percent_of_heat_by_the_lowest_three_branches_in_100_nm_grains": 46, "lattice_thermal_diffusivity_mm2_per_s": 0.6, "isochoric_heat_capacity_MJ_per_m3_K": 2.91, "heat_carriers": {"median_free_path_nm": 4.8, "median_speed_km_per_s": 2.5, "median_lifetime_ps": 1.6, "percent_of_heat_capacity_that_carries_half_the_heat": 0.96}, "frequency_below_which_heat_is_carried_cm-1": {"50%": 61, "90%": 232}, "percent_of_heat_by_frequency_cm-1": {"0 to 50": 42, "50 to 100": 21, "100 to 150": 18, "150 to 200": 7, "200 to 250": 2, "250 to 300": 1, "300 to 350": 2, "350 to 400": 1, "400 to 450": 1, "over 450": 5}, "percent_of_heat_by_branch": {"1": 17, "2": 29, "3": 8, "4": 4, "5": 2, "6": 2, "7 to 54": 38}, "modes_that_carry_the_most_heat": [{"branch": 2, "at": "q = (0, 1/3, 0)", "equivalent_wavevectors": 2, "frequency_cm-1": 26, "speed_km_per_s": 3.2, "lifetime_ps": 32, "percent_of_heat": 5.2}, {"branch": 2, "at": "q = (1/13, 0, 0)", "equivalent_wavevectors": 2, "frequency_cm-1": 27, "speed_km_per_s": 3.5, "lifetime_ps": 28, "percent_of_heat": 5.2}, {"branch": 1, "at": "q = (1/13, 0, 1/5)", "equivalent_wavevectors": 4, "frequency_cm-1": 29, "speed_km_per_s": 2.8, "lifetime_ps": 16, "percent_of_heat": 3.1}, {"branch": 2, "at": "q = (0, 1/3, 1/5)", "equivalent_wavevectors": 4, "frequency_cm-1": 31, "speed_km_per_s": 3.0, "lifetime_ps": 13, "percent_of_heat": 3.0}, {"branch": 2, "at": "q = (1/13, 0, 1/5)", "equivalent_wavevectors": 4, "frequency_cm-1": 33, "speed_km_per_s": 3.2, "lifetime_ps": 12, "percent_of_heat": 2.9}, {"branch": 2, "at": "q = (0, 0, 1/5)", "equivalent_wavevectors": 2, "frequency_cm-1": 20, "speed_km_per_s": 3.1, "lifetime_ps": 23, "percent_of_heat": 2.7}, {"branch": 3, "at": "q = (0, 0, 1/5)", "equivalent_wavevectors": 2, "frequency_cm-1": 29, "speed_km_per_s": 4.4, "lifetime_ps": 10, "percent_of_heat": 2.2}, {"branch": 2, "at": "q = (1/13, 1/3, 1/5)", "equivalent_wavevectors": 8, "frequency_cm-1": 41, "speed_km_per_s": 3.0, "lifetime_ps": 4.6, "percent_of_heat": 1.9}], "heat_capacity_weighted_anharmonic_linewidth_percent_of_frequency": 7.8, "cubic_forces_at_classical_thermal_displacements_percent_of_harmonic": 26, "four_phonon_percent_of_heat_carrying_phonons_scattering": 20, "tunnelling_percent_of_conductivity": 35}, "structure": {"cell": {"a": 3.363, "b": 13.757, "c": 10.562}, "sites": [["Sr", "4a", 0, 0.1057, 0], ["Sr", "4a", 0, 0.1447, 0.3711], ["Co", "4a", 0, 0.4731, 0.2341], ["In", "4a", 0, 0.2089, 0.6618], ["O", "4a", 0, 0.0463, 0.6494], ["O", "4a", 0, 0.2841, 0.0259], ["O", "4a", 0, 0.3237, 0.2928], ["O", "4a", 0, 0.3672, 0.6822], ["O", "4a", 0, 0.492, 0.8958]], "relaxed_in": "r²SCAN+U (U = 2.3 eV on Co)", "starting_structure": "a calculated one from the Alexandria database"}, "ground_state": {"method": "r²SCAN+U", "program": "dft", "energy_above_hull_meV_per_atom": 63, "magnetic_order": "antiferromagnetic"}, "notes_on_the_results": {"notes": ["The forces are those of the antiferromagnetic state that was calculated, at 0 K. Its spins or orbitals then have less symmetry than the crystal, so the fit averages the force constants over their domains, and misses the harmonic forces by 0.6%. Heat that the spins carry is left out, and so is their scattering of phonons. That scattering would lower the lattice's part, above all where the spins are disordered. In our test at 300 K, MnF₂, MnO and MnTe, and NiO and Fe₂O₃ with a U, came out at 0.7 to 1.4 times their measured conductivities, but Cr₂O₃ at 3.4 times.", "The conductivity would be 22% higher without four-phonon scattering, and 1% lower in the relaxation-time approximation.", "Our own correction for the longest sound waves, which phono3py's mesh samples poorly, gives 9% of the conductivity.", "The grains' walls are taken to scatter every phonon. The conductivity in grains includes 0.61 W/(m K) of tunnelling, which was calculated again with the walls' scattering added to the modes' widths. The values by axis within one grain include tunnelling.", "Tunnelling isn't calculated again for the mean values without four-phonon scattering and with one isotope of each element, but is held at 0.61 W/(m K).", "By the fitted force constants, the lowest optical mode at Γ is 67 cm⁻¹, moving the atoms mostly along a, with 40% of its kinetic energy on In, 30% on Sr (29% on Sr1), 18% on Co and 13% on O; and the lowest mode of the waves that double the cell, at q = (0, 0, 1/2), is 44 cm⁻¹, moving the atoms mostly along a, with 38% of its kinetic energy on Sr (21% on Sr1 and 17% on Sr2), 30% on In, 16% on O and 15% on Co. A mode can be low because its atoms are heavy, so these shares needn't show which atom is held most loosely.", "At 600 K its phonons are strongly damped. Heat then also shifts their frequencies, which is left out, and can change the value by a third or more.", "A separate calculation of its harmonic spectrum, by frozen waves, found no imaginary mode at its own wavevectors."]}, "run_times": {"this_property": ["Drawing of randomly displaced supercells: 2 s on 4 vCPUs (Intel Xeon).", "r²SCAN+U single point, 44 runs (spin-polarised): from 23 s (108 atoms, 2 k-points) to 3.5 min (180 atoms, 2 k-points) on 16 vCPUs, summing to 61 min.", "PBEsol+U single point, 2 runs (36 atoms, 24 k-points, spin-polarised): 54 to 73 s each on 4 vCPUs (Intel Xeon).", "PBEsol+U single point (36 atoms, 90 k-points, spin-polarised): 32 s on 16 vCPUs (AMD EPYC).", "PBEsol+U search for the lowest filling of the orbitals (36 atoms, 6 k-points, spin-polarised, light settings): 5.8 min on 4 vCPUs (Intel Xeon).", "PBEsol+U relaxation (36 atoms, 24 k-points, spin-polarised, 7 steps): 30 s on 16 vCPUs (AMD EPYC).", "PBEsol+U single point with band energies, 2 runs (36 atoms, 90 k-points, spin-polarised): 43 s (bands at 28 k-points) and 2.5 min (bands at 65 k-points) on 16 vCPUs.", "PBEsol+U DFPT permittivity and Born charges with their ground state (36 atoms, 32 k-points, further k-points of its own for the field's response, spin-polarised): 3.1 min on 16 vCPUs (Intel Xeon).", "phono3py and FourPhonon, phonon Boltzmann transport with three-phonon scattering and randomly sampled four-phonon processes, after a fit of force constants to given forces (18 atoms, 390 three-phonon q-points): 3.8 min on 16 vCPUs (Intel Xeon).", "Together these used 20 vCPU-hours."]}}